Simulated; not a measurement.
{"formula": "ZnNiPuO6", "space_group": "C2/c", "property": "relaxed structure and formation energy", "method": {"name": "r²SCAN+U (U = 2.4 eV on Ni)", "program": "dft", "known_error": "On oxides and halides with a U in our tests, it missed measured formation enthalpies by 0.03 eV per atom and volumes by 1% on average."}, "notes": ["A learned potential took the relaxation's first steps, and DFT finished it. No distortion of lower symmetry was looked for, except any that an order of spins or orbitals brings, so the crystal may be unstable against one.", "The values with spin–orbit coupling rest on a further run, with no atom moved and the spins started along c. All the others leave it out. With Pa to Cm we haven't tested the coupling's effect on the formation energy against measurement, and it can differ much between functionals and between programs.", "The hull is built from a list of measured and predicted phases of these elements, in the same method. Most of those were relaxed by a learned potential and then loosely by DFT, which in a few left the potential's cell as it was.", "The energies of the metals with a U, and of O₂, F₂ and Cl₂, each have a shift that is fitted to measured formation enthalpies.", "The density takes Pu's mass number as 244.", "A label such as O1 counts that element's sites, in the structure's order.", "Our list of phases has no other structure of this formula, so none was compared.", "A partly filled 5f shell has several states in r²SCAN, and a calculation can end in one that is up to 0.1 eV per atom above the lowest, with another gap and another ranking of the magnetic orders. An order of the 5f electrons can distort a crystal far more here than it really does: in our tests it strained a cubic one by 3.5%.", "The moments on plutonium are the spins alone, without the orbital moment, which opposes the spin and is usually as large or larger. The real moments on plutonium, and their order, may be quite different, or they may vanish.", "Plutonium has no stable isotope, so this crystal is radioactive.", "Its gap is called direct or indirect in the zone of the magnetic cell, which is twice as large as the crystal's primitive cell and folds its bands. r²SCAN puts the filled 5f levels of plutonium too high and the empty ones too low, so the real gap may be much wider than r²SCAN's, as it was by 1.5 to 2 eV in our tests of three dioxides.", "r²SCAN+U can choose the wrong magnetic order, or give one to a crystal that really has none."], "caution": "Some of these results are doubtful; see the notes after them.", "structure": {"cell": {"a": 5.235, "b": 8.525, "c": 9.055, "beta": 90.85}, "sites": [["Zn", "4a", 0, 0, 0], ["Ni", "4e", 0, 0.323, 0.25], ["Pu", "4e", 0, 0.6633, 0.25], ["O", "8f", 0.1439, 0.4879, 0.3684], ["O", "8f", 0.1585, 0.1676, 0.3653], ["O", "8f", 0.1595, 0.1751, 0.8717]], "relaxed_in": "r²SCAN+U (U = 2.4 eV on Ni)", "before_relaxation": {"source": "a calculated one from the Alexandria database", "space_group": "P-31c", "cell": {"a": 5.196, "c": 9.082}, "sites": [["Zn", "2b", 0, 0, 0], ["Ni", "2c", "1/3", "2/3", 0.25], ["Pu", "2d", "2/3", "1/3", 0.25], ["O", "12i", 0.0099, 0.3459, 0.6313]]}}, "values": {"formation_energy_eV_per_atom": -1.766, "energy_above_hull_meV_per_atom": 126, "band_gap_eV": 0.87, "gap_is_direct": false, "least_direct_gap_eV": 0.89, "density_g_per_cm3": 7.63, "volume_Å3_per_atom": 11.22, "magnetic_order": "antiferromagnetic", "kind_of_order_is_decided_in_this_method": true, "net_moment_μB_per_formula_unit": 0.0, "formation_energy_with_spin_orbit_eV_per_atom": -1.837, "band_gap_with_spin_orbit_eV": 0.79, "dimensions_of_bonding": 3, "is_polar": false, "nearest_neighbours_Å": {"Ni–O": 1.87, "Pu–O": 1.94, "Zn–O": 2.06}, "neighbours": {"Zn": "6 O (2 at 2.06, 2 at 2.07 and 2 at 2.20 Å) [ZnO₆ octahedron, angles 87 to 93°]", "Ni": "6 O (2 at 1.87, 2 at 1.92 and 2 at 2.11 Å) [NiO₆ octahedron, uneven bonds, angles 86 to 95°]", "Pu": "6 O (2 at 1.94, 2 at 1.98 and 2 at 2.08 Å) [PuO₆ octahedron, angles 82 to 94°]", "O1": "1 Ni at 1.92 Å, 1 Pu at 1.98 Å and 1 Zn at 2.20 Å", "O2": "1 Ni at 1.87 Å, 1 Zn at 2.06 Å and 1 Pu at 2.08 Å", "O3": "1 Pu at 1.94 Å, 1 Zn at 2.07 Å and 1 Ni at 2.11 Å"}, "shortest_distances_of_other_pairs_Å": {"Ni–Pu": 2.9, "Zn–Ni": 3.56, "Zn–Pu": 3.66}, "lowest_mixture_of_other_formulas": [{"formula": "ZnNi2O4", "space_group": "I4_1/a", "share_of_atoms": 0.389, "formation_energy_eV_per_atom": -1.222, "structure_is_from": "the Materials Project"}, {"formula": "PuO2", "space_group": "Fm-3m", "share_of_atoms": 0.333, "formation_energy_eV_per_atom": -3.679, "structure_is_from": "the Materials Project"}, {"formula": "O2", "share_of_atoms": 0.167}, {"formula": "ZnO", "space_group": "P6_3mc", "share_of_atoms": 0.111, "formation_energy_eV_per_atom": -1.71, "structure_is_from": "the Materials Project"}], "energy_above_that_mixture_meV_per_atom": 126}, "notes_on_the_results": {"notes": ["The crystal's relaxation began in space group P-31c with 18 atoms in the primitive cell, and didn't keep that symmetry.", "Through its 6 O, Zn shares corners with 6 Ni and 6 Pu. Through its 6 O, Ni shares edges with 3 Pu, and corners with 6 Zn. Through its 6 O, Pu shares edges with 3 Ni, and corners with 6 Zn.", "The formation energy is relative to hcp Zn, Ni's fitted energy, distorted δ-Pu (not its usual form, antiferromagnetic in r²SCAN, unlike the real metal) and O₂'s fitted energy.", "Occupations of the d shells' natural orbitals, out of 1 for each spin, with U = 2.4 eV on Ni: Ni, majority 0.99 × 3, 0.98, 0.63 and minority 0.99 × 2, 0.98, 0.38, 0.24.", "The electrons with a U may settle in several states, and this is the lowest that a search found in this cell."]}, "run_times": {"relaxation_and_ground_state": ["The learned potential PET-OMat, first guess at the structure, which DFT may not use (18 atoms): 11 s on 4 vCPUs (Intel Xeon).", "r²SCAN+U single point, 6 runs (18 atoms): from 28 s (196 k-points, light settings) to 53 s (48 k-points, spin-polarised) on 4 vCPUs (Intel Xeon), summing to 4.7 min.", "r²SCAN+U single point, 97 runs: from 13 s (18 atoms, 60 k-points, spin-polarised) to 7.8 min (36 atoms, 96 k-points, spin-polarised, light settings) on 16 vCPUs, summing to 2.9 h.", "r²SCAN+U search for the lowest filling of the orbitals, 3 runs (18 atoms, spin-polarised, light settings): from 38 s (12 k-points) to 2.3 min (18 k-points) on 4 vCPUs (Intel Xeon), summing to 4.0 min.", "r²SCAN+U search for the lowest filling of the orbitals (36 atoms, 12 k-points, spin-polarised, light settings): 19 s on 16 vCPUs (Intel Xeon).", "r²SCAN+U relaxation, 16 runs (spin-polarised): from 62 s (18 atoms, 192 k-points, 2 steps) to 46 min (36 atoms, 100 k-points, 17 steps) on 16 vCPUs, summing to 4.2 h.", "r²SCAN+U single point with band energies, 3 runs (36 atoms, spin-polarised): from 94 s (45 k-points, bands at 16 k-points) to 4.0 min (128 k-points, bands at 84 k-points) on 16 vCPUs, summing to 7.8 min.", "r²SCAN+U+SOC single point with band energies (36 atoms, 45 k-points, bands at 16 k-points): 19 min on 16 vCPUs (Intel Xeon).", "Together these used 122 vCPU-hours."]}}